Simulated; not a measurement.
{"material": "amorphous Al₀.₆Mg₀.₄O₁.₃ on GaN", "family": "amorphous insulators on GaN and silicon carbide", "design": {"channel": "GaN", "host": "Al", "guest": "Mg", "share": 0.4, "nitrogen": 0}, "what": "one periodic stack of amorphous Al₀.₆Mg₀.₄O₁.₃ and GaN(0001), with two interfaces", "formula": "Al34Ga120Mg23H18N120O83", "method": "Quenched from the melt with the learned potential PET-MAD, and partly relaxed in r²SCAN with the channel's inner planes held. The barriers use this stack's line-up, HSE06 edges for the channel, and dielectric-dependent PBE0 edges for the vibrating glass. The channel is two mirrored halves, whose backs are capped with hydrogen and face each other across a gap.", "check_against_measurements": {"summary": "Barriers for holes were compared with 18 photoemission values from three groups, mostly of simple oxides on GaN. A change of insulator within one group's values was 0.63 eV off, against 1.03 eV for predicting no change, but among the metal oxides alone it was hardly better than predicting no change. Barriers for electrons failed the same check (1.6 eV off, no better than no change), and oxynitrides, the interface's own dipole and the other properties are unchecked.", "properties": {"barrier for holes": {"bar": "missed, with an error in a change of 0.63 eV, where 0.5 was allowed and predicting no change gives 1.03", "least_change_taken_as_resolved": "0.65 eV"}}, "failed": {"barrier for electrons": "an error in a change of 1.63 eV, against a bar of 0.50 and 1.60 for predicting no change"}}, "known_limit": "Against 12 measured cases on GaN and SiC, ten of this method's conduction edges were within about 0.8 eV, as often high as low. MgO's was about 3 eV too low, and that of an oxide of Al and Ti 1.5 eV too high. So a change in the barrier for electrons between insulators was no better than predicting none.", "caveats": ["By our own rule, a cell is partly crystallised if its cations' strongest Bragg peak is over half a perfect crystal's. Glassy ones have 0.15 to 0.4 of it, and some lie between.", "The hybrid's gaps of these glasses can miss those of real films by about 2 eV either way. Silica's is 9.9 eV against a measured 8.9 (Afanas'ev and Stesmans, 2000), and MgO's barriers on GaN are 2.3 eV for holes and 0.1 for electrons, against a measured 1.2 and 2.8 (Supardan and colleagues, 2019)."], "against_photoemission": "This very pair wasn't compared. In the check's Al₂O₃ on GaN, the insulator's conduction edge over the channel's valence edge is 0.13 eV above the median of 3 series of measurements (whose values span 0.8 eV), and the barrier for holes is within 0.1 eV of the median of 2 series of measurements (whose values span 0.8 eV). In the check's Al₀.₆₄Ti₀.₃₆O₁.₆₈ on GaN, the insulator's conduction edge over the channel's valence edge is 1.55 eV above one group's measured value, and the barrier for holes is 0.66 eV above one group's measured value. This design may miss by another amount.", "quench_ps": 13.8, "partly_crystallised": false, "strongest_bragg_peak_of_the_cations": 0.223, "barriers_ev": {"electrons": 1.744, "holes": 1.956}, "r2scan_gap_at_one_k_point_ev": 2.007, "largest_force_left_ev_angstrom": 0.031, "structure_from_learned_potential": {"lattice_angstrom": [[9.567, 5.524, 0.0], [-9.567, 5.524, 0.0], [0.0, 0.0, 45.832]], "sites_fractional": [["Ga", 0.0031, 0.4961, 0.6146], ["Ga", 0.1677, 0.838, 0.6119], ["Ga", 0.9965, 0.0005, 0.6138], ["Ga", 0.17, 0.3326, 0.6101], ["Ga", 0.3362, 0.6641, 0.614], ["Ga", 0.3395, 0.171, 0.6105], ["Ga", 0.4993, 0.5006, 0.6108], ["Ga", 0.6702, 0.8353, 0.6127], ["Ga", 0.5005, 0.9979, 0.6106], ["Ga", 0.6673, 0.3356, 0.6106], ["Ga", 0.8446, 0.6635, 0.6151], ["Ga", 0.8358, 0.1693, 0.6108], ["N", 0.1683, 0.6673, 0.6007], ["N", 0.3364, 0.0013, 0.5971], ["N", 0.1669, 0.1631, 0.5987], ["N", 0.3338, 0.5013, 0.597], ["N", 0.501, 0.8309, 0.5984], ["N", 0.5025, 0.337, 0.5962], ["N", 0.6747, 0.6676, 0.6008], ["N", 0.8335, 0.0019, 0.5977], ["N", 0.6672, 0.1659, 0.598], ["N", 0.8399, 0.4992, 0.5986], ["N", 0.9995, 0.835, 0.5987], ["N", 0.0026, 0.3341, 0.5978], ["Ga", 0.1669, 0.6663, 0.5567], ["Ga", 0.3336, 0.0, 0.555], ["Ga", 0.1662, 0.1653, 0.5557], ["Ga", 0.3335, 0.5007, 0.555], ["Ga", 0.4999, 0.8324, 0.5557], ["Ga", 0.5002, 0.3338, 0.5546], ["Ga", 0.6687, 0.6671, 0.5566], ["Ga", 0.8335, 0.0001, 0.5555], ["Ga", 0.6667, 0.1665, 0.5553], ["Ga", 0.8349, 0.5007, 0.5559], ["Ga", 0.9994, 0.8336, 0.5561], ["Ga", 0.0002, 0.3341, 0.5553], ["N", 0.0, 0.5, 0.5415], ["N", 0.1667, 0.8333, 0.5415], ["N", 0.0, 0.0, 0.5415], ["N", 0.1667, 0.3333, 0.5415], ["N", 0.3333, 0.6667, 0.5415], ["N", 0.3333, 0.1667, 0.5415], ["N", 0.5, 0.5, 0.5415], ["N", 0.6667, 0.8333, 0.5415], ["N", 0.5, 0.0, 0.5415], ["N", 0.6667, 0.3333, 0.5415], ["N", 0.8333, 0.6667, 0.5415], ["N", 0.8333, 0.1667, 0.5415], ["Ga", 0.0, 0.5, 0.4988], ["Ga", 0.1667, 0.8333, 0.4988], ["Ga", 0.0, 0.0, 0.4988], ["Ga", 0.1667, 0.3333, 0.4988], ["Ga", 0.3333, 0.6667, 0.4988], ["Ga", 0.3333, 0.1667, 0.4988], ["Ga", 0.5, 0.5, 0.4988], ["Ga", 0.6667, 0.8333, 0.4988], ["Ga", 0.5, 0.0, 0.4988], ["Ga", 0.6667, 0.3333, 0.4988], ["Ga", 0.8333, 0.6667, 0.4988], ["Ga", 0.8333, 0.1667, 0.4988], ["N", 0.1667, 0.6667, 0.4849], ["N", 0.3333, 1.0, 0.4849], ["N", 0.1667, 0.1667, 0.4849], ["N", 0.3333, 0.5, 0.4849], ["N", 0.5, 0.8333, 0.4849], ["N", 0.5, 0.3333, 0.4849], ["N", 0.6667, 0.6667, 0.4849], ["N", 0.8333, 1.0, 0.4849], ["N", 0.6667, 0.1667, 0.4849], ["N", 0.8333, 0.5, 0.4849], ["N", 0.0, 0.8333, 0.4849], ["N", 1.0, 0.3333, 0.4849], ["Ga", 0.1667, 0.6667, 0.4422], ["Ga", 0.3333, 1.0, 0.4422], ["Ga", 0.1667, 0.1667, 0.4422], ["Ga", 0.3333, 0.5, 0.4422], ["Ga", 0.5, 0.8333, 0.4422], ["Ga", 0.5, 0.3333, 0.4422], ["Ga", 0.6667, 0.6667, 0.4422], ["Ga", 0.8333, 1.0, 0.4422], ["Ga", 0.6667, 0.1667, 0.4422], ["Ga", 0.8333, 0.5, 0.4422], ["Ga", 0.0, 0.8333, 0.4422], ["Ga", 1.0, 0.3333, 0.4422], ["N", 0.0, 0.5, 0.4282], ["N", 0.1667, 0.8333, 0.4282], ["N", 0.0, 0.0, 0.4282], ["N", 0.1667, 0.3333, 0.4282], ["N", 0.3333, 0.6667, 0.4282], ["N", 0.3333, 0.1667, 0.4282], ["N", 0.5, 0.5, 0.4282], ["N", 0.6667, 0.8333, 0.4282], ["N", 0.5, 0.0, 0.4282], ["N", 0.6667, 0.3333, 0.4282], ["N", 0.8333, 0.6667, 0.4282], ["N", 0.8333, 0.1667, 0.4282], ["Ga", 0.0, 0.5, 0.3855], ["Ga", 0.1667, 0.8333, 0.3855], ["Ga", 0.0, 0.0, 0.3855], ["Ga", 0.1667, 0.3333, 0.3855], ["Ga", 0.3333, 0.6667, 0.3855], ["Ga", 0.3333, 0.1667, 0.3855], ["Ga", 0.5, 0.5, 0.3855], ["Ga", 0.6667, 0.8333, 0.3855], ["Ga", 0.5, 0.0, 0.3855], ["Ga", 0.6667, 0.3333, 0.3855], ["Ga", 0.8333, 0.6667, 0.3855], ["Ga", 0.8333, 0.1667, 0.3855], ["N", 0.1667, 0.6667, 0.3715], ["N", 0.3333, 1.0, 0.3715], ["N", 0.1667, 0.1667, 0.3715], ["N", 0.3333, 0.5, 0.3715], ["N", 0.5, 0.8333, 0.3715], ["N", 0.5, 0.3333, 0.3715], ["N", 0.6667, 0.6667, 0.3715], ["N", 0.8333, 1.0, 0.3715], ["N", 0.6667, 0.1667, 0.3715], ["N", 0.8333, 0.5, 0.3715], ["N", 0.0, 0.8333, 0.3715], ["N", 1.0, 0.3333, 0.3715], ["H", 0.3333, 1.0, 0.3493], ["H", 0.1667, 0.1667, 0.3493], ["H", 0.3333, 0.5, 0.3493], ["H", 0.5, 0.8333, 0.3493], ["H", 0.6667, 0.6667, 0.3493], ["H", 0.6667, 0.1667, 0.3493], ["H", 0.8333, 0.5, 0.3493], ["H", 0.0, 0.8333, 0.3493], ["H", 1.0, 0.3333, 0.3493], ["Ga", 0.9986, 0.5015, 0.9978], ["Ga", 0.1614, 0.8325, 0.9999], ["Ga", 0.0039, 0.0016, 0.9981], ["Ga", 0.1673, 0.3336, 0.0082], ["Ga", 0.3305, 0.6637, 0.0028], ["Ga", 0.3381, 0.173, 0.9996], ["Ga", 0.5013, 0.5002, 0.0015], ["Ga", 0.6675, 0.8313, 0.9998], ["Ga", 0.4898, 0.9942, 0.0003], ["Ga", 0.6648, 0.3308, 0.0013], ["Ga", 0.8302, 0.6598, 0.9968], ["Ga", 0.8219, 0.1569, 0.9998], ["N", 0.1629, 0.6658, 0.0141], ["N", 0.3273, 0.0009, 0.0141], ["N", 0.1676, 0.1662, 0.0145], ["N", 0.3332, 0.4983, 0.0164], ["N", 0.4995, 0.832, 0.0141], ["N", 0.5008, 0.3338, 0.0152], ["N", 0.6698, 0.6674, 0.014], ["N", 0.8359, 0.9986, 0.0131], ["N", 0.6601, 0.1603, 0.0143], ["N", 0.8337, 0.4966, 0.0139], ["N", 0.9946, 0.8321, 0.0127], ["N", 0.9949, 0.3293, 0.0119], ["Ga", 0.1654, 0.6666, 0.0567], ["Ga", 0.3325, 0.0001, 0.0566], ["Ga", 0.1668, 0.1642, 0.0575], ["Ga", 0.3354, 0.5012, 0.0586], ["Ga", 0.5009, 0.834, 0.0567], ["Ga", 0.5001, 0.3332, 0.0571], ["Ga", 0.6685, 0.6673, 0.0563], ["Ga", 0.8341, 0.9994, 0.0562], ["Ga", 0.6654, 0.1659, 0.0568], ["Ga", 0.8335, 0.5005, 0.0562], ["Ga", 0.9985, 0.8325, 0.0557], ["Ga", 0.9972, 0.3333, 0.0569], ["N", 0.0, 0.5, 0.0706], ["N", 0.1667, 0.8333, 0.0706], ["N", 0.0, 0.0, 0.0706], ["N", 0.1667, 0.3333, 0.0706], ["N", 0.3333, 0.6667, 0.0706], ["N", 0.3333, 0.1667, 0.0706], ["N", 0.5, 0.5, 0.0706], ["N", 0.6667, 0.8333, 0.0706], ["N", 0.5, 0.0, 0.0706], ["N", 0.6667, 0.3333, 0.0706], ["N", 0.8333, 0.6667, 0.0706], ["N", 0.8333, 0.1667, 0.0706], ["Ga", 0.0, 0.5, 0.1133], ["Ga", 0.1667, 0.8333, 0.1133], ["Ga", 0.0, 0.0, 0.1133], ["Ga", 0.1667, 0.3333, 0.1133], ["Ga", 0.3333, 0.6667, 0.1133], ["Ga", 0.3333, 0.1667, 0.1133], ["Ga", 0.5, 0.5, 0.1133], ["Ga", 0.6667, 0.8333, 0.1133], ["Ga", 0.5, 0.0, 0.1133], ["Ga", 0.6667, 0.3333, 0.1133], ["Ga", 0.8333, 0.6667, 0.1133], ["Ga", 0.8333, 0.1667, 0.1133], ["N", 0.1667, 0.6667, 0.1273], ["N", 0.3333, 1.0, 0.1273], ["N", 0.1667, 0.1667, 0.1273], ["N", 0.3333, 0.5, 0.1273], ["N", 0.5, 0.8333, 0.1273], ["N", 0.5, 0.3333, 0.1273], ["N", 0.6667, 0.6667, 0.1273], ["N", 0.8333, 1.0, 0.1273], ["N", 0.6667, 0.1667, 0.1273], ["N", 0.8333, 0.5, 0.1273], ["N", 0.0, 0.8333, 0.1273], ["N", 1.0, 0.3333, 0.1273], ["Ga", 0.1667, 0.6667, 0.17], ["Ga", 0.3333, 1.0, 0.17], ["Ga", 0.1667, 0.1667, 0.17], ["Ga", 0.3333, 0.5, 0.17], ["Ga", 0.5, 0.8333, 0.17], ["Ga", 0.5, 0.3333, 0.17], ["Ga", 0.6667, 0.6667, 0.17], ["Ga", 0.8333, 1.0, 0.17], ["Ga", 0.6667, 0.1667, 0.17], ["Ga", 0.8333, 0.5, 0.17], ["Ga", 0.0, 0.8333, 0.17], ["Ga", 1.0, 0.3333, 0.17], ["N", 0.0, 0.5, 0.184], ["N", 0.1667, 0.8333, 0.184], ["N", 0.0, 0.0, 0.184], ["N", 0.1667, 0.3333, 0.184], ["N", 0.3333, 0.6667, 0.184], ["N", 0.3333, 0.1667, 0.184], ["N", 0.5, 0.5, 0.184], ["N", 0.6667, 0.8333, 0.184], ["N", 0.5, 0.0, 0.184], ["N", 0.6667, 0.3333, 0.184], ["N", 0.8333, 0.6667, 0.184], ["N", 0.8333, 0.1667, 0.184], ["Ga", 0.0, 0.5, 0.2267], ["Ga", 0.1667, 0.8333, 0.2267], ["Ga", 0.0, 0.0, 0.2267], ["Ga", 0.1667, 0.3333, 0.2267], ["Ga", 0.3333, 0.6667, 0.2267], ["Ga", 0.3333, 0.1667, 0.2267], ["Ga", 0.5, 0.5, 0.2267], ["Ga", 0.6667, 0.8333, 0.2267], ["Ga", 0.5, 0.0, 0.2267], ["Ga", 0.6667, 0.3333, 0.2267], ["Ga", 0.8333, 0.6667, 0.2267], ["Ga", 0.8333, 0.1667, 0.2267], ["N", 0.1667, 0.6667, 0.2406], ["N", 0.3333, 1.0, 0.2406], ["N", 0.1667, 0.1667, 0.2406], ["N", 0.3333, 0.5, 0.2406], ["N", 0.5, 0.8333, 0.2406], ["N", 0.5, 0.3333, 0.2406], ["N", 0.6667, 0.6667, 0.2406], ["N", 0.8333, 1.0, 0.2406], ["N", 0.6667, 0.1667, 0.2406], ["N", 0.8333, 0.5, 0.2406], ["N", 0.0, 0.8333, 0.2406], ["N", 1.0, 0.3333, 0.2406], ["H", 0.3333, 1.0, 0.2629], ["H", 0.1667, 0.1667, 0.2629], ["H", 0.3333, 0.5, 0.2629], ["H", 0.5, 0.8333, 0.2629], ["H", 0.6667, 0.6667, 0.2629], ["H", 0.6667, 0.1667, 0.2629], ["H", 0.8333, 0.5, 0.2629], ["H", 0.0, 0.8333, 0.2629], ["H", 1.0, 0.3333, 0.2629], ["O", 0.9372, 0.7376, 0.759], ["Al", 0.7012, 0.6618, 0.8209], ["O", 0.8533, 0.0594, 0.9119], ["O", 0.3467, 0.2118, 0.9597], ["Al", 0.1757, 0.3269, 0.8924], ["Mg", 0.9832, 0.7639, 0.9323], ["Al", 0.2925, 0.175, 0.7157], ["O", 0.6467, 0.5101, 0.689], ["O", 0.0515, 0.9604, 0.7968], ["Al", 0.343, 0.0162, 0.6639], ["O", 0.2594, 0.7201, 0.92], ["Al", 0.4697, 0.5988, 0.8701], ["O", 0.5946, 0.076, 0.7507], ["O", 0.5259, 0.6888, 0.6977], ["O", 0.4035, 0.8457, 0.7024], ["O", 0.6555, 0.3328, 0.6499], ["Al", 0.712, 0.9684, 0.9354], ["Mg", 0.9709, 0.5756, 0.7448], ["O", 0.1575, 0.8402, 0.9598], ["Al", 0.9963, 0.1326, 0.7323], ["Mg", 0.4701, 0.418, 0.7684], ["Al", 0.6904, 0.6348, 0.8967], ["O", 0.9296, 0.9685, 0.8507], ["O", 0.8821, 0.4807, 0.7074], ["Mg", 0.9944, 0.1929, 0.9389], ["Al", 0.4377, 0.2317, 0.8209], ["Al", 0.0309, 0.324, 0.673], ["Al", 0.0879, 0.0176, 0.8332], ["O", 0.0913, 0.7332, 0.7017], ["O", 0.0456, 0.0469, 0.958], ["O", 0.8302, 0.3365, 0.8503], ["O", 0.4617, 0.9896, 0.9604], ["Mg", 0.8189, 0.1877, 0.8845], ["Mg", 0.4491, 0.0192, 0.7809], ["Al", 0.5222, 0.9113, 0.876], ["O", 0.6618, 0.8008, 0.8112], ["O", 0.1383, 0.7487, 0.8015], ["O", 0.1834, 0.4398, 0.6986], ["O", 0.6784, 0.0383, 0.8588], ["Al", 0.9804, 0.5902, 0.6778], ["O", 0.6297, 0.6071, 0.8574], ["O", 0.4899, 0.2169, 0.8573], ["O", 0.1682, 0.3378, 0.6501], ["O", 0.5823, 0.2494, 0.6992], ["Al", 0.5559, 0.9466, 0.7243], ["O", 0.3019, 0.0236, 0.7017], ["O", 0.1266, 0.0862, 0.7319], ["Mg", 0.8175, 0.4543, 0.9364], ["Mg", 0.6623, 0.1707, 0.6695], ["Al", 0.3207, 0.453, 0.6723], ["O", 0.1532, 0.5814, 0.7501], ["Mg", 0.6282, 0.1515, 0.9406], ["Mg", 0.9558, 0.995, 0.8914], ["O", 0.8542, 0.7875, 0.9002], ["Mg", 0.9605, 0.7641, 0.8647], ["Al", 0.2385, 0.7108, 0.7767], ["Al", 0.5112, 0.3459, 0.6686], ["O", 0.3716, 0.5075, 0.7476], ["Al", 0.1897, 0.7186, 0.8844], ["O", 0.0336, 0.7036, 0.8968], ["Mg", 0.3129, 0.0606, 0.8757], ["O", 0.8418, 0.6322, 0.9581], ["O", 0.1458, 0.9187, 0.8531], ["O", 0.8072, 0.1255, 0.8016], ["O", 0.4792, 0.7502, 0.8561], ["Al", 0.31, 0.8893, 0.9383], ["O", 0.1822, 0.8885, 0.6507], ["O", 0.8601, 0.977, 0.749], ["O", 0.8782, 0.7098, 0.8251], ["O", 0.5504, 0.8301, 0.7512], ["O", 0.3132, 0.4375, 0.8665], ["O", 0.5701, 0.9487, 0.9136], ["Mg", 0.678, 0.3429, 0.8771], ["O", 0.1582, 0.3968, 0.9266], ["O", 0.2074, 0.183, 0.8452], ["O", 0.9553, 0.9862, 0.6534], ["O", 0.4629, 0.4637, 0.6498], ["O", 0.6542, 0.3194, 0.9614], ["O", 0.1507, 0.1641, 0.9075], ["O", 0.1378, 0.5782, 0.8618], ["O", 0.3673, 0.6559, 0.6537], ["O", 0.8867, 0.446, 0.7803], ["Al", 0.1938, 0.4539, 0.7373], ["O", 0.3783, 0.1783, 0.6503], ["O", 0.792, 0.1266, 0.9595], ["Al", 0.7201, 0.4226, 0.7843], ["O", 0.3475, 0.8849, 0.8714], ["O", 0.0593, 0.2915, 0.7523], ["O", 0.3203, 0.629, 0.9641], ["O", 0.2922, 0.872, 0.7545], ["O", 0.5351, 0.6379, 0.9056], ["O", 0.6687, 0.8641, 0.6528], ["O", 0.3804, 0.2122, 0.7504], ["Al", 0.8252, 0.0225, 0.6715], ["Mg", 0.2101, 0.067, 0.7712], ["Al", 0.8494, 0.8138, 0.7405], ["O", 0.3778, 0.3496, 0.8077], ["O", 0.6617, 0.4087, 0.7474], ["Mg", 0.4917, 0.6585, 0.945], ["O", 0.01, 0.4977, 0.9571], ["O", 0.1019, 0.3687, 0.8201], ["O", 0.7453, 0.2766, 0.9099], ["Mg", 0.2821, 0.8875, 0.8289], ["O", 0.9571, 0.1654, 0.6966], ["Mg", 0.5474, 0.2114, 0.74], ["Al", 0.1758, 0.5558, 0.9405], ["O", 0.0196, 0.2864, 0.8756], ["O", 0.909, 0.6652, 0.6535], ["O", 0.4858, 0.99, 0.6525], ["Mg", 0.5308, 0.3775, 0.9429], ["Mg", 0.68, 0.1661, 0.826], ["Mg", 0.7132, 0.9835, 0.772], ["O", 0.8433, 0.1811, 0.6522], ["Al", 0.2437, 0.3441, 0.8304], ["Al", 0.2072, 0.0996, 0.9375], ["Al", 0.5012, 0.8108, 0.6724], ["Al", 0.51, 0.6698, 0.7372], ["Mg", 0.9616, 0.3138, 0.7873], ["O", 0.6479, 0.5277, 0.7956], ["O", 0.6587, 0.8287, 0.9593], ["O", 0.3483, 0.6748, 0.7972], ["Mg", 0.0072, 0.8549, 0.6727], ["O", 0.3608, 0.3253, 0.6941], ["O", 0.5044, 0.5105, 0.9626], ["O", 0.8534, 0.8129, 0.7012], ["O", 0.0111, 0.4723, 0.6565], ["O", 0.2802, 0.0114, 0.9174], ["Al", 0.2553, 0.85, 0.7162], ["O", 0.5941, 0.2578, 0.8005], ["Mg", 0.7901, 0.9892, 0.8316], ["O", 0.3276, 0.0633, 0.8054], ["O", 0.6693, 0.4731, 0.9079], ["O", 0.6718, 0.0017, 0.6947], ["Al", 0.6795, 0.6743, 0.698], ["Al", 0.0195, 0.41, 0.8502], ["Al", 0.4921, 0.7855, 0.8169], ["O", 0.6707, 0.6719, 0.7388], ["Al", 0.707, 0.4225, 0.7102], ["Al", 0.9978, 0.7786, 0.7955], ["O", 0.495, 0.9461, 0.8143]]}, "structure_after_r2scan": {"lattice_angstrom": [[9.567, 5.524, 0.0], [-9.567, 5.524, 0.0], [0.0, 0.0, 45.832]], "sites_fractional": [["Ga", 0.0032, 0.4961, 0.6144], ["Ga", 0.1672, 0.8378, 0.6117], ["Ga", 0.9963, 1.0, 0.6138], ["Ga", 0.1695, 0.3324, 0.6101], ["Ga", 0.3369, 0.667, 0.6135], ["Ga", 0.3393, 0.17, 0.6107], ["Ga", 0.497, 0.4994, 0.6114], ["Ga", 0.6699, 0.8359, 0.6126], ["Ga", 0.5004, 0.998, 0.6107], ["Ga", 0.667, 0.3354, 0.6107], ["Ga", 0.8443, 0.663, 0.615], ["Ga", 0.8357, 0.1691, 0.6108], ["N", 0.1673, 0.6672, 0.6003], ["N", 0.3363, 0.0012, 0.597], ["N", 0.1673, 0.163, 0.5987], ["N", 0.3331, 0.5014, 0.5971], ["N", 0.5024, 0.8329, 0.5978], ["N", 0.502, 0.3369, 0.5965], ["N", 0.6731, 0.6665, 0.6012], ["N", 0.8338, 0.0021, 0.5976], ["N", 0.6674, 0.1663, 0.5981], ["N", 0.8395, 0.4987, 0.5986], ["N", 0.9988, 0.8347, 0.5986], ["N", 0.0026, 0.3341, 0.5977], ["Ga", 0.1667, 0.6664, 0.5567], ["Ga", 0.3337, 0.0001, 0.5551], ["Ga", 0.1662, 0.1653, 0.5558], ["Ga", 0.3335, 0.5007, 0.5552], ["Ga", 0.5002, 0.833, 0.5556], ["Ga", 0.5002, 0.3339, 0.5549], ["Ga", 0.6684, 0.6668, 0.5569], ["Ga", 0.8336, 0.0002, 0.5556], ["Ga", 0.6666, 0.1664, 0.5555], ["Ga", 0.8349, 0.5006, 0.556], ["Ga", 0.9993, 0.8336, 0.5562], ["Ga", 0.0002, 0.3341, 0.5554], ["N", 0.0, 0.5, 0.5415], ["N", 0.1667, 0.8333, 0.5415], ["N", 0.0, 0.0, 0.5415], ["N", 0.1667, 0.3333, 0.5415], ["N", 0.3333, 0.6667, 0.5415], ["N", 0.3333, 0.1667, 0.5415], ["N", 0.5, 0.5, 0.5415], ["N", 0.6667, 0.8333, 0.5415], ["N", 0.5, 0.0, 0.5415], ["N", 0.6667, 0.3333, 0.5415], ["N", 0.8333, 0.6667, 0.5415], ["N", 0.8333, 0.1667, 0.5415], ["Ga", 0.0, 0.5, 0.4988], ["Ga", 0.1667, 0.8333, 0.4988], ["Ga", 0.0, 0.0, 0.4988], ["Ga", 0.1667, 0.3333, 0.4988], ["Ga", 0.3333, 0.6667, 0.4988], ["Ga", 0.3333, 0.1667, 0.4988], ["Ga", 0.5, 0.5, 0.4988], ["Ga", 0.6667, 0.8333, 0.4988], ["Ga", 0.5, 0.0, 0.4988], ["Ga", 0.6667, 0.3333, 0.4988], ["Ga", 0.8333, 0.6667, 0.4988], ["Ga", 0.8333, 0.1667, 0.4988], ["N", 0.1667, 0.6667, 0.4849], ["N", 0.3333, 1.0, 0.4849], ["N", 0.1667, 0.1667, 0.4849], ["N", 0.3333, 0.5, 0.4849], ["N", 0.5, 0.8333, 0.4849], ["N", 0.5, 0.3333, 0.4849], ["N", 0.6667, 0.6667, 0.4849], ["N", 0.8333, 1.0, 0.4849], ["N", 0.6667, 0.1667, 0.4849], ["N", 0.8333, 0.5, 0.4849], ["N", 0.0, 0.8333, 0.4849], ["N", 1.0, 0.3333, 0.4849], ["Ga", 0.1667, 0.6667, 0.4422], ["Ga", 0.3333, 1.0, 0.4422], ["Ga", 0.1667, 0.1667, 0.4422], ["Ga", 0.3333, 0.5, 0.4422], ["Ga", 0.5, 0.8333, 0.4422], ["Ga", 0.5, 0.3333, 0.4422], ["Ga", 0.6667, 0.6667, 0.4422], ["Ga", 0.8333, 1.0, 0.4422], ["Ga", 0.6667, 0.1667, 0.4422], ["Ga", 0.8333, 0.5, 0.4422], ["Ga", 0.0, 0.8333, 0.4422], ["Ga", 1.0, 0.3333, 0.4422], ["N", 0.0, 0.5, 0.4282], ["N", 0.1667, 0.8333, 0.4282], ["N", 0.0, 0.0, 0.4282], ["N", 0.1667, 0.3333, 0.4282], ["N", 0.3333, 0.6667, 0.4282], ["N", 0.3333, 0.1667, 0.4282], ["N", 0.5, 0.5, 0.4282], ["N", 0.6667, 0.8333, 0.4282], ["N", 0.5, 0.0, 0.4282], ["N", 0.6667, 0.3333, 0.4282], ["N", 0.8333, 0.6667, 0.4282], ["N", 0.8333, 0.1667, 0.4282], ["Ga", 0.0, 0.5, 0.3855], ["Ga", 0.1667, 0.8333, 0.3855], ["Ga", 0.0, 0.0, 0.3855], ["Ga", 0.1667, 0.3333, 0.3855], ["Ga", 0.3333, 0.6667, 0.3855], ["Ga", 0.3333, 0.1667, 0.3855], ["Ga", 0.5, 0.5, 0.3855], ["Ga", 0.6667, 0.8333, 0.3855], ["Ga", 0.5, 0.0, 0.3855], ["Ga", 0.6667, 0.3333, 0.3855], ["Ga", 0.8333, 0.6667, 0.3855], ["Ga", 0.8333, 0.1667, 0.3855], ["N", 0.1667, 0.6667, 0.3715], ["N", 0.3333, 1.0, 0.3715], ["N", 0.1667, 0.1667, 0.3715], ["N", 0.3333, 0.5, 0.3715], ["N", 0.5, 0.8333, 0.3715], ["N", 0.5, 0.3333, 0.3715], ["N", 0.6667, 0.6667, 0.3715], ["N", 0.8333, 1.0, 0.3715], ["N", 0.6667, 0.1667, 0.3715], ["N", 0.8333, 0.5, 0.3715], ["N", 0.0, 0.8333, 0.3715], ["N", 1.0, 0.3333, 0.3715], ["H", 0.3333, 1.0, 0.3493], ["H", 0.1667, 0.1667, 0.3493], ["H", 0.3333, 0.5, 0.3493], ["H", 0.5, 0.8333, 0.3493], ["H", 0.6667, 0.6667, 0.3493], ["H", 0.6667, 0.1667, 0.3493], ["H", 0.8333, 0.5, 0.3493], ["H", 0.0, 0.8333, 0.3493], ["H", 1.0, 0.3333, 0.3493], ["Ga", 0.9986, 0.5022, 0.9974], ["Ga", 0.1609, 0.8336, 0.9997], ["Ga", 0.0037, 0.0032, 0.998], ["Ga", 0.1676, 0.3344, 0.0078], ["Ga", 0.3297, 0.6645, 0.0025], ["Ga", 0.3379, 0.1743, 0.9993], ["Ga", 0.5012, 0.5018, 0.0013], ["Ga", 0.6676, 0.8327, 0.9995], ["Ga", 0.4892, 0.995, 1.0], ["Ga", 0.6645, 0.3318, 0.001], ["Ga", 0.8303, 0.6604, 0.9968], ["Ga", 0.8214, 0.1579, 0.9993], ["N", 0.1624, 0.6667, 0.0139], ["N", 0.3271, 0.0021, 0.014], ["N", 0.1679, 0.1671, 0.0145], ["N", 0.3332, 0.4996, 0.0162], ["N", 0.4992, 0.8329, 0.0139], ["N", 0.5007, 0.3352, 0.0151], ["N", 0.6702, 0.669, 0.0139], ["N", 0.8357, 0.9999, 0.013], ["N", 0.6595, 0.1611, 0.0141], ["N", 0.8339, 0.4971, 0.0138], ["N", 0.9943, 0.8332, 0.0127], ["N", 0.9949, 0.33, 0.0119], ["Ga", 0.1653, 0.6668, 0.0564], ["Ga", 0.3324, 0.0002, 0.0564], ["Ga", 0.1669, 0.1644, 0.0573], ["Ga", 0.3353, 0.5014, 0.0583], ["Ga", 0.5009, 0.8342, 0.0565], ["Ga", 0.5001, 0.3334, 0.057], ["Ga", 0.6686, 0.6677, 0.0562], ["Ga", 0.8339, 0.9995, 0.056], ["Ga", 0.6651, 0.1658, 0.0565], ["Ga", 0.8335, 0.5004, 0.0561], ["Ga", 0.9983, 0.8327, 0.0556], ["Ga", 0.9971, 0.3333, 0.0566], ["N", 0.0, 0.5, 0.0706], ["N", 0.1667, 0.8333, 0.0706], ["N", 0.0, 0.0, 0.0706], ["N", 0.1667, 0.3333, 0.0706], ["N", 0.3333, 0.6667, 0.0706], ["N", 0.3333, 0.1667, 0.0706], ["N", 0.5, 0.5, 0.0706], ["N", 0.6667, 0.8333, 0.0706], ["N", 0.5, 0.0, 0.0706], ["N", 0.6667, 0.3333, 0.0706], ["N", 0.8333, 0.6667, 0.0706], ["N", 0.8333, 0.1667, 0.0706], ["Ga", 0.0, 0.5, 0.1133], ["Ga", 0.1667, 0.8333, 0.1133], ["Ga", 0.0, 0.0, 0.1133], ["Ga", 0.1667, 0.3333, 0.1133], ["Ga", 0.3333, 0.6667, 0.1133], ["Ga", 0.3333, 0.1667, 0.1133], ["Ga", 0.5, 0.5, 0.1133], ["Ga", 0.6667, 0.8333, 0.1133], ["Ga", 0.5, 0.0, 0.1133], ["Ga", 0.6667, 0.3333, 0.1133], ["Ga", 0.8333, 0.6667, 0.1133], ["Ga", 0.8333, 0.1667, 0.1133], ["N", 0.1667, 0.6667, 0.1273], ["N", 0.3333, 1.0, 0.1273], ["N", 0.1667, 0.1667, 0.1273], ["N", 0.3333, 0.5, 0.1273], ["N", 0.5, 0.8333, 0.1273], ["N", 0.5, 0.3333, 0.1273], ["N", 0.6667, 0.6667, 0.1273], ["N", 0.8333, 1.0, 0.1273], ["N", 0.6667, 0.1667, 0.1273], ["N", 0.8333, 0.5, 0.1273], ["N", 0.0, 0.8333, 0.1273], ["N", 1.0, 0.3333, 0.1273], ["Ga", 0.1667, 0.6667, 0.17], ["Ga", 0.3333, 1.0, 0.17], ["Ga", 0.1667, 0.1667, 0.17], ["Ga", 0.3333, 0.5, 0.17], ["Ga", 0.5, 0.8333, 0.17], ["Ga", 0.5, 0.3333, 0.17], ["Ga", 0.6667, 0.6667, 0.17], ["Ga", 0.8333, 1.0, 0.17], ["Ga", 0.6667, 0.1667, 0.17], ["Ga", 0.8333, 0.5, 0.17], ["Ga", 0.0, 0.8333, 0.17], ["Ga", 1.0, 0.3333, 0.17], ["N", 0.0, 0.5, 0.184], ["N", 0.1667, 0.8333, 0.184], ["N", 0.0, 0.0, 0.184], ["N", 0.1667, 0.3333, 0.184], ["N", 0.3333, 0.6667, 0.184], ["N", 0.3333, 0.1667, 0.184], ["N", 0.5, 0.5, 0.184], ["N", 0.6667, 0.8333, 0.184], ["N", 0.5, 0.0, 0.184], ["N", 0.6667, 0.3333, 0.184], ["N", 0.8333, 0.6667, 0.184], ["N", 0.8333, 0.1667, 0.184], ["Ga", 0.0, 0.5, 0.2267], ["Ga", 0.1667, 0.8333, 0.2267], ["Ga", 0.0, 0.0, 0.2267], ["Ga", 0.1667, 0.3333, 0.2267], ["Ga", 0.3333, 0.6667, 0.2267], ["Ga", 0.3333, 0.1667, 0.2267], ["Ga", 0.5, 0.5, 0.2267], ["Ga", 0.6667, 0.8333, 0.2267], ["Ga", 0.5, 0.0, 0.2267], ["Ga", 0.6667, 0.3333, 0.2267], ["Ga", 0.8333, 0.6667, 0.2267], ["Ga", 0.8333, 0.1667, 0.2267], ["N", 0.1667, 0.6667, 0.2406], ["N", 0.3333, 1.0, 0.2406], ["N", 0.1667, 0.1667, 0.2406], ["N", 0.3333, 0.5, 0.2406], ["N", 0.5, 0.8333, 0.2406], ["N", 0.5, 0.3333, 0.2406], ["N", 0.6667, 0.6667, 0.2406], ["N", 0.8333, 1.0, 0.2406], ["N", 0.6667, 0.1667, 0.2406], ["N", 0.8333, 0.5, 0.2406], ["N", 0.0, 0.8333, 0.2406], ["N", 1.0, 0.3333, 0.2406], ["H", 0.3333, 1.0, 0.2629], ["H", 0.1667, 0.1667, 0.2629], ["H", 0.3333, 0.5, 0.2629], ["H", 0.5, 0.8333, 0.2629], ["H", 0.6667, 0.6667, 0.2629], ["H", 0.6667, 0.1667, 0.2629], ["H", 0.8333, 0.5, 0.2629], ["H", 0.0, 0.8333, 0.2629], ["H", 1.0, 0.3333, 0.2629], ["O", 0.9359, 0.7403, 0.7591], ["Al", 0.7014, 0.6671, 0.8208], ["O", 0.8519, 0.0643, 0.9115], ["O", 0.3455, 0.2156, 0.9596], ["Al", 0.1739, 0.3271, 0.8905], ["Mg", 0.9795, 0.7643, 0.9322], ["Al", 0.2926, 0.1679, 0.7171], ["O", 0.6447, 0.5099, 0.6888], ["O", 0.0523, 0.9685, 0.7977], ["Al", 0.3413, 0.0131, 0.6642], ["O", 0.2577, 0.7233, 0.9196], ["Al", 0.4682, 0.6029, 0.8697], ["O", 0.5925, 0.0748, 0.7509], ["O", 0.5272, 0.6925, 0.6974], ["O", 0.4035, 0.8476, 0.7019], ["O", 0.6542, 0.3305, 0.6499], ["Al", 0.7119, 0.9726, 0.9351], ["Mg", 0.9693, 0.5766, 0.7448], ["O", 0.1545, 0.8402, 0.9597], ["Al", 0.9943, 0.1318, 0.7326], ["Mg", 0.4712, 0.422, 0.768], ["Al", 0.6873, 0.6371, 0.8968], ["O", 0.9173, 0.9583, 0.8514], ["O", 0.8809, 0.4793, 0.7072], ["Mg", 0.9967, 0.1996, 0.9376], ["Al", 0.4419, 0.2355, 0.82], ["Al", 0.0261, 0.3202, 0.6729], ["Al", 0.0789, 0.02, 0.8344], ["O", 0.0901, 0.7308, 0.7014], ["O", 0.045, 0.0507, 0.9581], ["O", 0.8265, 0.3411, 0.8498], ["O", 0.4586, 0.9904, 0.9602], ["Mg", 0.8164, 0.1925, 0.8839], ["Mg", 0.4371, 0.0107, 0.7796], ["Al", 0.5204, 0.9148, 0.8759], ["O", 0.6586, 0.8024, 0.811], ["O", 0.1394, 0.7532, 0.8011], ["O", 0.1809, 0.4319, 0.6987], ["O", 0.6744, 0.0428, 0.8584], ["Al", 0.9797, 0.5882, 0.6776], ["O", 0.63, 0.6127, 0.8574], ["O", 0.4849, 0.2219, 0.8571], ["O", 0.1621, 0.3293, 0.6502], ["O", 0.5823, 0.2508, 0.7], ["Al", 0.5547, 0.947, 0.7241], ["O", 0.2971, 0.0183, 0.702], ["O", 0.1295, 0.0929, 0.7339], ["Mg", 0.8154, 0.4546, 0.936], ["Mg", 0.6621, 0.1695, 0.6701], ["Al", 0.3105, 0.4272, 0.6737], ["O", 0.1491, 0.5772, 0.7501], ["Mg", 0.6242, 0.1526, 0.9401], ["Mg", 0.952, 0.9954, 0.8917], ["O", 0.8502, 0.7892, 0.9012], ["Mg", 0.9564, 0.7679, 0.8644], ["Al", 0.2353, 0.7051, 0.7771], ["Al", 0.5107, 0.3414, 0.669], ["O", 0.3695, 0.5066, 0.7468], ["Al", 0.1874, 0.7225, 0.8841], ["O", 0.0319, 0.7089, 0.8965], ["Mg", 0.3126, 0.0621, 0.8758], ["O", 0.8415, 0.6319, 0.9582], ["O", 0.1439, 0.925, 0.8533], ["O", 0.8055, 0.1264, 0.8016], ["O", 0.478, 0.7548, 0.856], ["Al", 0.3067, 0.8912, 0.9382], ["O", 0.1812, 0.8884, 0.6503], ["O", 0.857, 0.9766, 0.7489], ["O", 0.8784, 0.7131, 0.8242], ["O", 0.5491, 0.83, 0.7507], ["O", 0.3127, 0.4422, 0.8651], ["O", 0.5695, 0.9512, 0.9133], ["Mg", 0.6746, 0.3461, 0.8765], ["O", 0.1608, 0.4018, 0.925], ["O", 0.1842, 0.1875, 0.8468], ["O", 0.9541, 0.9842, 0.6533], ["O", 0.4551, 0.4556, 0.6502], ["O", 0.652, 0.3211, 0.9612], ["O", 0.1463, 0.1667, 0.9077], ["O", 0.1346, 0.5848, 0.8609], ["O", 0.368, 0.6695, 0.6523], ["O", 0.8867, 0.4502, 0.7804], ["Al", 0.1906, 0.4509, 0.7374], ["O", 0.3781, 0.1753, 0.6504], ["O", 0.7896, 0.1294, 0.9593], ["Al", 0.7226, 0.4313, 0.7848], ["O", 0.3459, 0.8892, 0.8713], ["O", 0.0558, 0.2902, 0.7525], ["O", 0.3179, 0.6299, 0.9637], ["O", 0.2926, 0.8616, 0.7541], ["O", 0.5312, 0.6386, 0.9054], ["O", 0.6694, 0.8674, 0.6525], ["O", 0.3856, 0.2135, 0.7509], ["Al", 0.8243, 0.021, 0.6715], ["Mg", 0.2145, 0.0998, 0.7749], ["Al", 0.8463, 0.8139, 0.7406], ["O", 0.361, 0.335, 0.8059], ["O", 0.666, 0.4164, 0.7477], ["Mg", 0.4906, 0.6622, 0.9448], ["O", 0.0092, 0.4965, 0.9567], ["O", 0.0976, 0.3747, 0.8195], ["O", 0.7396, 0.2777, 0.9094], ["Mg", 0.2798, 0.8916, 0.8287], ["O", 0.9552, 0.1624, 0.6967], ["Mg", 0.5562, 0.2182, 0.7416], ["Al", 0.1752, 0.5574, 0.9397], ["O", 0.0164, 0.2936, 0.8754], ["O", 0.9088, 0.6637, 0.6533], ["O", 0.4862, 0.992, 0.6524], ["Mg", 0.5299, 0.3813, 0.9426], ["Mg", 0.68, 0.1697, 0.825], ["Mg", 0.7098, 0.9838, 0.772], ["O", 0.844, 0.1805, 0.6521], ["Al", 0.2368, 0.3463, 0.8295], ["Al", 0.2057, 0.1042, 0.9374], ["Al", 0.501, 0.8133, 0.672], ["Al", 0.5075, 0.6702, 0.7366], ["Mg", 0.9581, 0.3158, 0.7871], ["O", 0.641, 0.528, 0.7964], ["O", 0.6585, 0.8324, 0.959], ["O", 0.3451, 0.6679, 0.7974], ["Mg", 0.0063, 0.853, 0.6727], ["O", 0.358, 0.3148, 0.6946], ["O", 0.5051, 0.515, 0.9625], ["O", 0.8522, 0.8124, 0.7012], ["O", 0.0099, 0.4701, 0.6563], ["O", 0.2788, 0.0156, 0.9177], ["Al", 0.2534, 0.8453, 0.7164], ["O", 0.5977, 0.2652, 0.8005], ["Mg", 0.7847, 0.9894, 0.8317], ["O", 0.3291, 0.0673, 0.8055], ["O", 0.6672, 0.4759, 0.9077], ["O", 0.6712, 0.0038, 0.6946], ["Al", 0.6778, 0.6744, 0.698], ["Al", 0.0164, 0.4162, 0.8496], ["Al", 0.4876, 0.7849, 0.8166], ["O", 0.6679, 0.6711, 0.7387], ["Al", 0.707, 0.4253, 0.7103], ["Al", 0.0013, 0.7869, 0.7951], ["O", 0.4893, 0.944, 0.8133]]}, "definitions": "The barrier for holes is the channel's valence edge less the insulator's, and that for electrons is the insulator's conduction edge less the channel's. By our own rule, the glass's valence edge passes over one filled level for every 20 anions, which in oxides usually puts it 0.2 to 0.7 eV under the highest, and with nitrogen can put it further. Its conduction edge passes over up to as many empty levels that are spread over fewer than ten atoms.", "run_times": ["r²SCAN and HSE06 on the channel's crystal (4 atoms): 11 s on 16 vCPUs (Intel Xeon).", "melt, quench and vibrations of the glass with PET-MAD, 6 runs (131 atoms): 1,795 to 3,274 s each on 4 vCPUs (AMD EPYC, Intel Xeon).", "r²SCAN relaxation of the glass in the DFT code, 6 runs (131 atoms): 74 to 202 s each on 16 vCPUs (AMD EPYC, Intel Xeon).", "levels of the glass in the DFT code, once with HSE06 and twice with dielectric-dependent PBE0, 6 runs (131 atoms): 227 to 406 s each on 16 vCPUs (AMD EPYC).", "melt and quench of the insulator on the channel with PET-MAD, 10 runs (308 atoms): 915 to 2,084 s each on 16 vCPUs (AMD EPYC, Intel Xeon).", "r²SCAN relaxation of the stack in the DFT code, 10 runs (398 atoms): 268 to 1,074 s each on 16 vCPUs (AMD EPYC, Intel Xeon)."]}